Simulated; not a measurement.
{"series": "Responses to fields and strains: AlN with 6 Mg on cation sites and 6 X on cation sites, in a cell of 48 formula units, stress-free", "what_changes": "the element X", "about": "These values are gathered from the members' own records, and the series may have further members that aren't given here. A pair of members is compared in the methods that have both. The methods disagree on it if two put it in opposite orders, each by more than any stated margin, and it's otherwise too close to tell if one is within that margin. Signs are counted likewise. A percentage is null where the mean size is within the margin. Agreement between methods doesn't show that they're right.", "quantities": [{"quantity": "the wurtzite phase's static permittivity along c", "methods_and_checks": ["DFT, for one domain at 0 K, from structures that the learned potential PET-MAD proposed. Each functional has its own relaxations. Against measurements, the static permittivity of stress-free cells in r²SCAN+rVV10 had errors of −35 to +15% (9 values) in AlN and its alloys."], "members": [{"member": "Ti", "r²SCAN+rVV10": 11.41, "r²SCAN": 11.42, "PBEsol": 12.33, "LDA": 12.09, "HSE06": 11.3}, {"member": "Zr", "r²SCAN+rVV10": 12.75, "r²SCAN": 12.74, "PBEsol": 13.79, "LDA": 13.59, "HSE06": 12.81}, {"member": "Hf", "r²SCAN+rVV10": 11.97, "r²SCAN": 11.93, "PBEsol": 12.88, "LDA": 12.7, "HSE06": 12.1}, {"member": "Si", "r²SCAN+rVV10": 9.37, "r²SCAN": 9.4, "PBEsol": 10.06, "LDA": 9.79, "HSE06": 9.36}, {"member": "Ge", "r²SCAN+rVV10": 9.45, "r²SCAN": 9.48, "PBEsol": 10.16, "LDA": 9.87, "HSE06": 9.4}, {"member": "Sn", "r²SCAN+rVV10": 10.16, "r²SCAN": 10.18, "PBEsol": 10.93, "LDA": 10.62, "HSE06": 10.02}], "agreement": {"margin": 0.05, "all methods": {"on_each_member's_sign": {"agree": 6, "disagree": 0}, "on_each_pair's_order": {"agree": 14, "disagree": 0, "too_close_to_tell": 1}}, "r²SCAN against r²SCAN+rVV10": {"on_each_member's_sign": {"agree": 6, "disagree": 0}, "on_each_pair's_order": {"agree": 15, "disagree": 0}, "mean_difference": 0.00667, "mean_absolute_difference_as_percent_of_the_mean_size": 0.2, "mean_absolute_difference_in_changes_between_members_as_percent_of_their_mean_size": 1.9}, "PBEsol against r²SCAN+rVV10": {"on_each_member's_sign": {"agree": 6, "disagree": 0}, "on_each_pair's_order": {"agree": 15, "disagree": 0}, "mean_difference": 0.84, "mean_absolute_difference_as_percent_of_the_mean_size": 7.7, "mean_absolute_difference_in_changes_between_members_as_percent_of_their_mean_size": 9.8}, "LDA against r²SCAN+rVV10": {"on_each_member's_sign": {"agree": 6, "disagree": 0}, "on_each_pair's_order": {"agree": 15, "disagree": 0}, "mean_difference": 0.592, "mean_absolute_difference_as_percent_of_the_mean_size": 5.5, "mean_absolute_difference_in_changes_between_members_as_percent_of_their_mean_size": 12.6}, "HSE06 against r²SCAN+rVV10": {"on_each_member's_sign": {"agree": 6, "disagree": 0}, "on_each_pair's_order": {"agree": 14, "disagree": 0, "too_close_to_tell": 1}, "mean_difference": -0.02, "mean_absolute_difference_as_percent_of_the_mean_size": 0.8, "mean_absolute_difference_in_changes_between_members_as_percent_of_their_mean_size": 7.4}}}, {"quantity": "the wurtzite phase's e33, in C/m²", "methods_and_checks": ["DFT, for one domain at 0 K, from structures that the learned potential PET-MAD proposed. Each functional has its own relaxations. Against measurements, the constants e of stress-free cells in r²SCAN+rVV10 had errors of −13 to +24% (14 values) in AlN and its alloys."], "members": [{"member": "Ti", "r²SCAN+rVV10": 1.96, "r²SCAN": 1.88, "PBEsol": 2.05, "LDA": 2.17, "HSE06": 1.93}, {"member": "Zr", "r²SCAN+rVV10": 2.44, "r²SCAN": 2.37, "PBEsol": 2.58, "LDA": 2.7, "HSE06": 2.47}, {"member": "Hf", "r²SCAN+rVV10": 2.43, "r²SCAN": 2.34, "PBEsol": 2.54, "LDA": 2.67, "HSE06": 2.46}, {"member": "Si", "r²SCAN+rVV10": 1.48, "r²SCAN": 1.43, "PBEsol": 1.55, "LDA": 1.62, "HSE06": 1.49}, {"member": "Ge", "r²SCAN+rVV10": 1.41, "r²SCAN": 1.36, "PBEsol": 1.47, "LDA": 1.54, "HSE06": 1.42}, {"member": "Sn", "r²SCAN+rVV10": 1.63, "r²SCAN": 1.57, "PBEsol": 1.66, "LDA": 1.74, "HSE06": 1.61}], "agreement": {"margin": 0.015, "all methods": {"on_each_member's_sign": {"agree": 6, "disagree": 0}, "on_each_pair's_order": {"agree": 14, "disagree": 0, "too_close_to_tell": 1}}, "r²SCAN against r²SCAN+rVV10": {"on_each_member's_sign": {"agree": 6, "disagree": 0}, "on_each_pair's_order": {"agree": 14, "disagree": 0, "too_close_to_tell": 1}, "mean_difference": -0.0667, "mean_absolute_difference_as_percent_of_the_mean_size": 3.5, "mean_absolute_difference_in_changes_between_members_as_percent_of_their_mean_size": 3.6}, "PBEsol against r²SCAN+rVV10": {"on_each_member's_sign": {"agree": 6, "disagree": 0}, "on_each_pair's_order": {"agree": 14, "disagree": 0, "too_close_to_tell": 1}, "mean_difference": 0.0833, "mean_absolute_difference_as_percent_of_the_mean_size": 4.4, "mean_absolute_difference_in_changes_between_members_as_percent_of_their_mean_size": 8.6}, "LDA against r²SCAN+rVV10": {"on_each_member's_sign": {"agree": 6, "disagree": 0}, "on_each_pair's_order": {"agree": 14, "disagree": 0, "too_close_to_tell": 1}, "mean_difference": 0.182, "mean_absolute_difference_as_percent_of_the_mean_size": 9.6, "mean_absolute_difference_in_changes_between_members_as_percent_of_their_mean_size": 13.8}, "HSE06 against r²SCAN+rVV10": {"on_each_member's_sign": {"agree": 6, "disagree": 0}, "on_each_pair's_order": {"agree": 14, "disagree": 0, "too_close_to_tell": 1}, "mean_difference": 0.005, "mean_absolute_difference_as_percent_of_the_mean_size": 1.1, "mean_absolute_difference_in_changes_between_members_as_percent_of_their_mean_size": 5.4}}}, {"quantity": "the wurtzite phase's d33 with its plane clamped, in pm/V", "methods_and_checks": ["DFT, for one domain at 0 K, from structures that the learned potential PET-MAD proposed. Each functional has its own relaxations. Against measurements, the constants d of stress-free cells in r²SCAN+rVV10 had errors of −22 to +28% (9 values) in AlN and its alloys."], "members": [{"member": "Ti", "r²SCAN+rVV10": 7.14, "r²SCAN": 6.82, "PBEsol": 8.21, "LDA": 8.46, "HSE06": 7.04}, {"member": "Zr", "r²SCAN+rVV10": 9.83, "r²SCAN": 9.49, "PBEsol": 11.58, "LDA": 11.61, "HSE06": 10.15}, {"member": "Hf", "r²SCAN+rVV10": 9.89, "r²SCAN": 9.45, "PBEsol": 11.42, "LDA": 11.61, "HSE06": 10.2}, {"member": "Si", "r²SCAN+rVV10": 4.2, "r²SCAN": 4.05, "PBEsol": 4.78, "LDA": 4.77, "HSE06": 4.25}, {"member": "Ge", "r²SCAN+rVV10": 4.04, "r²SCAN": 3.9, "PBEsol": 4.56, "LDA": 4.55, "HSE06": 4.09}, {"member": "Sn", "r²SCAN+rVV10": 5.14, "r²SCAN": 4.96, "PBEsol": 5.66, "LDA": 5.64, "HSE06": 5.09}], "agreement": {"margin": 0.05, "all methods": {"on_each_member's_sign": {"agree": 6, "disagree": 0}, "on_each_pair's_order": {"agree": 14, "disagree": 1}}, "r²SCAN against r²SCAN+rVV10": {"on_each_member's_sign": {"agree": 6, "disagree": 0}, "on_each_pair's_order": {"agree": 14, "disagree": 0, "too_close_to_tell": 1}, "mean_difference": -0.262, "mean_absolute_difference_as_percent_of_the_mean_size": 3.9, "mean_absolute_difference_in_changes_between_members_as_percent_of_their_mean_size": 4.6}, "PBEsol against r²SCAN+rVV10": {"on_each_member's_sign": {"agree": 6, "disagree": 0}, "on_each_pair's_order": {"agree": 14, "disagree": 1}, "mean_difference": 0.995, "mean_absolute_difference_as_percent_of_the_mean_size": 14.8, "mean_absolute_difference_in_changes_between_members_as_percent_of_their_mean_size": 20.1}, "LDA against r²SCAN+rVV10": {"on_each_member's_sign": {"agree": 6, "disagree": 0}, "on_each_pair's_order": {"agree": 14, "disagree": 0, "too_close_to_tell": 1}, "mean_difference": 1.07, "mean_absolute_difference_as_percent_of_the_mean_size": 15.9, "mean_absolute_difference_in_changes_between_members_as_percent_of_their_mean_size": 22.4}, "HSE06 against r²SCAN+rVV10": {"on_each_member's_sign": {"agree": 6, "disagree": 0}, "on_each_pair's_order": {"agree": 14, "disagree": 0, "too_close_to_tell": 1}, "mean_difference": 0.0967, "mean_absolute_difference_as_percent_of_the_mean_size": 2.2, "mean_absolute_difference_in_changes_between_members_as_percent_of_their_mean_size": 6.6}}}, {"quantity": "the wurtzite phase's thickness coupling kt², in %", "methods_and_checks": ["DFT, for one domain at 0 K, from structures that the learned potential PET-MAD proposed. Each functional has its own relaxations. Against measurements, the coupling of stress-free cells in r²SCAN+rVV10 had errors of −4 to +94% (7 values) in AlN and its alloys."], "members": [{"member": "Ti", "r²SCAN+rVV10": 12.2, "r²SCAN": 11.3, "PBEsol": 13.4, "LDA": 14.7, "HSE06": 12.0}, {"member": "Zr", "r²SCAN+rVV10": 17.5, "r²SCAN": 16.6, "PBEsol": 19.7, "LDA": 20.7, "HSE06": 18.1}, {"member": "Hf", "r²SCAN+rVV10": 18.5, "r²SCAN": 17.3, "PBEsol": 20.2, "LDA": 21.6, "HSE06": 19.0}, {"member": "Si", "r²SCAN+rVV10": 7.0, "r²SCAN": 6.5, "PBEsol": 7.7, "LDA": 8.2, "HSE06": 7.1}, {"member": "Ge", "r²SCAN+rVV10": 6.4, "r²SCAN": 5.9, "PBEsol": 6.9, "LDA": 7.4, "HSE06": 6.5}, {"member": "Sn", "r²SCAN+rVV10": 8.5, "r²SCAN": 7.9, "PBEsol": 8.9, "LDA": 9.5, "HSE06": 8.5}], "agreement": {"margin": 0.15, "all methods": {"on_each_member's_sign": {"agree": 6, "disagree": 0}, "on_each_pair's_order": {"agree": 15, "disagree": 0}}, "r²SCAN against r²SCAN+rVV10": {"on_each_member's_sign": {"agree": 6, "disagree": 0}, "on_each_pair's_order": {"agree": 15, "disagree": 0}, "mean_difference": -0.767, "mean_absolute_difference_as_percent_of_the_mean_size": 6.6, "mean_absolute_difference_in_changes_between_members_as_percent_of_their_mean_size": 5.2}, "PBEsol against r²SCAN+rVV10": {"on_each_member's_sign": {"agree": 6, "disagree": 0}, "on_each_pair's_order": {"agree": 15, "disagree": 0}, "mean_difference": 1.12, "mean_absolute_difference_as_percent_of_the_mean_size": 9.6, "mean_absolute_difference_in_changes_between_members_as_percent_of_their_mean_size": 13.7}, "LDA against r²SCAN+rVV10": {"on_each_member's_sign": {"agree": 6, "disagree": 0}, "on_each_pair's_order": {"agree": 15, "disagree": 0}, "mean_difference": 2.0, "mean_absolute_difference_as_percent_of_the_mean_size": 17.1, "mean_absolute_difference_in_changes_between_members_as_percent_of_their_mean_size": 19.4}, "HSE06 against r²SCAN+rVV10": {"on_each_member's_sign": {"agree": 6, "disagree": 0}, "on_each_pair's_order": {"agree": 15, "disagree": 0}, "mean_difference": 0.183, "mean_absolute_difference_as_percent_of_the_mean_size": 2.1, "mean_absolute_difference_in_changes_between_members_as_percent_of_their_mean_size": 5.7}}}, {"quantity": "the wurtzite phase's C33, in GPa", "methods_and_checks": ["DFT, for one domain at 0 K, from structures that the learned potential PET-MAD proposed. Each functional has its own relaxations. Against measurements, the stiffness of stress-free cells in r²SCAN+rVV10 had errors of −16 to +14% (19 values) in AlN and its alloys."], "members": [{"member": "Ti", "r²SCAN+rVV10": 274.0, "r²SCAN": 276.0, "PBEsol": 250.0, "LDA": 257.0, "HSE06": 274.0}, {"member": "Zr", "r²SCAN+rVV10": 248.0, "r²SCAN": 249.0, "PBEsol": 223.0, "LDA": 232.0, "HSE06": 244.0}, {"member": "Hf", "r²SCAN+rVV10": 246.0, "r²SCAN": 248.0, "PBEsol": 222.0, "LDA": 230.0, "HSE06": 242.0}, {"member": "Si", "r²SCAN+rVV10": 353.0, "r²SCAN": 352.0, "PBEsol": 325.0, "LDA": 341.0, "HSE06": 350.0}, {"member": "Ge", "r²SCAN+rVV10": 349.0, "r²SCAN": 348.0, "PBEsol": 322.0, "LDA": 338.0, "HSE06": 347.0}, {"member": "Sn", "r²SCAN+rVV10": 317.0, "r²SCAN": 316.0, "PBEsol": 294.0, "LDA": 309.0, "HSE06": 317.0}], "agreement": {"margin": 1.5, "all methods": {"on_each_member's_sign": {"agree": 6, "disagree": 0}, "on_each_pair's_order": {"agree": 14, "disagree": 0, "too_close_to_tell": 1}}, "r²SCAN against r²SCAN+rVV10": {"on_each_member's_sign": {"agree": 6, "disagree": 0}, "on_each_pair's_order": {"agree": 14, "disagree": 0, "too_close_to_tell": 1}, "mean_difference": 0.333, "mean_absolute_difference_as_percent_of_the_mean_size": 0.4, "mean_absolute_difference_in_changes_between_members_as_percent_of_their_mean_size": 3.0}, "PBEsol against r²SCAN+rVV10": {"on_each_member's_sign": {"agree": 6, "disagree": 0}, "on_each_pair's_order": {"agree": 14, "disagree": 0, "too_close_to_tell": 1}, "mean_difference": -25.2, "mean_absolute_difference_as_percent_of_the_mean_size": 8.4, "mean_absolute_difference_in_changes_between_members_as_percent_of_their_mean_size": 4.0}, "LDA against r²SCAN+rVV10": {"on_each_member's_sign": {"agree": 6, "disagree": 0}, "on_each_pair's_order": {"agree": 15, "disagree": 0}, "mean_difference": -13.3, "mean_absolute_difference_as_percent_of_the_mean_size": 4.5, "mean_absolute_difference_in_changes_between_members_as_percent_of_their_mean_size": 7.3}, "HSE06 against r²SCAN+rVV10": {"on_each_member's_sign": {"agree": 6, "disagree": 0}, "on_each_pair's_order": {"agree": 15, "disagree": 0}, "mean_difference": -2.17, "mean_absolute_difference_as_percent_of_the_mean_size": 0.7, "mean_absolute_difference_in_changes_between_members_as_percent_of_their_mean_size": 3.7}}}]}